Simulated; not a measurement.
{"formula": "EuNi2PH", "space_group": "Cmcm", "property": "relaxed structure and formation energy", "method": {"name": "r²SCAN", "program": "dft", "known_error": "On compounds other than oxides and halides in our tests, it missed measured formation enthalpies by 0.06 eV per atom and volumes by 1.6% on average. Its competing phases and elements may have used any of our builds. Put on one zero, their energies agreed within 0.13 meV per atom in nine of ten, but about one magnetic run in fifty ended in another state."}, "notes": ["A learned potential took the relaxation's first steps, and DFT finished it. No distortion of lower symmetry was looked for, except any that an order of spins or orbitals brings, so the crystal may be unstable against one.", "The hull is built from a list of measured and predicted phases of these elements, in the same method. Most of those were relaxed by a learned potential and then loosely by DFT, which in a few left the potential's cell as it was.", "In our tests the cohesive energies of 22 transition metals missed by 0.4 eV per atom on average, and a compound carries its elements' errors in proportion.", "The states at the Fermi level are averaged over about 0.1 eV.", "The formation energy leaves out zero-point energy, which matters with so much hydrogen.", "Our list of phases has no other structure of this formula, so none was compared.", "r²SCAN puts Eu's filled 4f levels too high, which narrows the gap of a compound of divalent Eu or closes it, and its volume can be 5% too small.", "r²SCAN can choose the wrong magnetic order in a metal."], "caution": "Some of these results are doubtful; see the notes after them.", "structure": {"cell": {"a": 3.707, "b": 10.445, "c": 6.568}, "sites": [["Eu", "4c", 0, 0.4501, 0.25], ["Ni", "8f", 0, 0.1758, 0.0599], ["P", "4c", 0, 0.7278, 0.25], ["H", "4a", 0, 0, 0]], "relaxed_in": "r²SCAN", "before_relaxation": {"source": "a guess, made by putting other elements into another crystal's structure, and relaxing or resizing it with learned potentials", "space_group": "Cmcm", "cell": {"a": 3.707, "b": 10.4, "c": 6.558}, "sites": [["Eu", "4c", 0, 0.45, 0.25], ["Ni", "8f", 0, 0.175, 0.0606], ["P", "4c", 0, 0.7284, 0.25], ["H", "4a", 0, 0, 0]]}}, "values": {"formation_energy_eV_per_atom": -0.758, "energy_above_hull_meV_per_atom": 0, "cohesive_energy_eV_per_atom": 4.2, "band_gap_eV": 0.0, "states_at_fermi_level_per_eV_per_atom": 0.56, "unenhanced_sommerfeld_coefficient_mJ_per_K2_per_mol_of_atoms": 1.32, "density_g_per_cm3": 7.87, "volume_Å3_per_atom": 12.72, "magnetic_order": "antiferromagnetic", "kind_of_order_is_decided_in_this_method": false, "net_moment_μB_per_formula_unit": 0.0, "dimensions_of_bonding": 3, "is_polar": false, "nearest_neighbours_Å": {"Ni–H": 1.88, "Ni–P": 2.27, "Eu–H": 2.53}, "neighbours": {"Eu": "4 H at 2.53 Å, 3 P (1 at 2.90 and 2 at 2.97 Å), 10 Ni (4 at 3.05, 2 at 3.12 and 4 at 3.25 Å) and 2 Eu at 3.45 Å [2 more P at 3.77 Å]", "Ni": "1 H at 1.88 Å, 3 P (1 at 2.27 and 2 at 2.30 Å), 3 Ni (1 at 2.50 and 2 at 2.54 Å) and 5 Eu (2 at 3.05, 1 at 3.12 and 2 at 3.25 Å) [NiHP₃ tetrahedron, uneven bonds, angles 104 to 112°]", "P": "6 Ni (2 at 2.27 and 4 at 2.30 Å) and 3 Eu (1 at 2.90 and 2 at 2.97 Å)", "H": "2 Ni at 1.88 Å (180° apart) and 4 Eu at 2.53 Å"}, "lowest_mixture_of_other_formulas": [{"formula": "Eu2Ni12P5", "space_group": "P2_1/m", "share_of_atoms": 0.422, "formation_energy_eV_per_atom": -0.665, "structure_is_from": "the Materials Project"}, {"formula": "Eu2NiH6", "space_group": "Cmce", "share_of_atoms": 0.3, "formation_energy_eV_per_atom": -0.579, "structure_is_by_analogy": true}, {"formula": "EuNiP", "space_group": "P6_3/mmc", "share_of_atoms": 0.267, "formation_energy_eV_per_atom": -1.092, "structure_is_by_analogy": true}, {"formula": "Ni", "share_of_atoms": 0.011}], "energy_above_that_mixture_meV_per_atom": -13}, "notes_on_the_results": {"notes": ["Through its 3 P and 4 H, Eu shares faces with 2 Eu, edges with 2 Eu and 10 Ni, and corners with 8 Eu and 6 Ni. Through its 3 P and 1 H, Ni shares edges with 5 Eu and 3 Ni, and corners with 3 Eu and 10 Ni (Ni–P/H–Ni 107 to 180°).", "The formation energy is relative to distorted bcc Eu (antiferromagnetic in r²SCAN), ferromagnetic fcc Ni, black P (measured enthalpies usually start from red P or else from white P, which lies higher) and H₂ molecules.", "The relaxed crystal is itself among the listed phases, one built by analogy with a form of CaNi₂PH.", "The magnetic order is undecided, since the lowest states are too close to rank with confidence."]}, "run_times": {"relaxation_and_ground_state": ["The learned potential PET-OMat, first guess at the structure, which DFT may not use (10 atoms): 11 s on 4 vCPUs (AMD EPYC).", "r²SCAN single point, 4 runs (10 atoms, spin-polarised): from 17 s (72 k-points) to 43 s (384 k-points, light settings) on 4 vCPUs (Intel Xeon), summing to 2.0 min.", "r²SCAN single point, 11 runs (spin-polarised): from 10 s (20 atoms, 200 k-points, light settings) to 2.1 min (40 atoms, 96 k-points, light settings) on 16 vCPUs, summing to 6.0 min.", "r²SCAN relaxation, 2 runs (10 atoms, spin-polarised): 21 s (300 k-points, 6 steps) and 36 s (800 k-points, 4 steps) on 16 vCPUs (Intel Xeon).", "r²SCAN single point with band energies (20 atoms, 400 k-points, bands at 174 k-points, spin-polarised): 64 s on 16 vCPUs (Intel Xeon).", "Together these used 2.3 vCPU-hours."]}}